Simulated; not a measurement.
{"film": "amorphous In–Ga–Zn oxide (In:Ga:Zn = 1:1:2)", "defect": "two H in an oxygen vacancy", "method": "Plane-wave PAW DFT in VASP 6.6.1, with the potentials In_d, Ga_d_GW, Zn, O and H, at 450 eV, in a periodic amorphous cell of about 72 metal atoms, made self-consistent at the one k-point (¼, ¼, ¼). Each run begins with a rough one in PBEsol, which in a charged cell gives a BRMIX warning, as it starts from neutral atoms. Every run is a single point at a structure that r²SCAN relaxed in our DFT code, in a cell that a learned potential had quenched. A defect's structure is a minimum from a search about one site. It needn't be the lowest there, nor its charge the stable one. The cell has one defect for about 100 O, and a uniform background cancels any charge. Its O are matched to the perfect film's by the least movement, which also names any vacant site, and a distance from the defect is from the nearest of that site and its H. r²SCAN and LAK are meta-GGAs, and HSE06 is a screened hybrid. A quadrupole coupling, as NMR sees it, is C_Q = eQV_zz/h, where V_zz is the largest principal value in size of the electric field gradient at the nucleus, with the atoms at rest and no spin. η is that tensor's asymmetry, from 0 to 1, and near 1 the sign of C_Q means little. Q is 2.85783 for ²H, −25.58 for ¹⁷O, 772 for ¹¹⁵In, 107 for ⁷¹Ga and 122 for ⁶⁷Zn, in mb (Pyykkö, Mol. Phys. 116, 1328, 2018), the last good to 8%. The cores are frozen, so their polarisation is left out. The atoms described are any H, any hydroxyl's O, the nearest metal to any H on metal and, where electrons are trapped, the nearby metal or pair of metals whose spheres gain most s electrons in r²SCAN. Beside an H, those must also match the metals that hold the electrons in our DFT code. If that leaves no O or no metal, the most changed one is added, which is that within 4 Å whose 1s level the defect moves most, up or down. In, Ga and Zn count as bonded to O within 2.65, 2.35 and 2.5 Å, and to H within 2.45, 2.2 and 2.25, and H to O within 1.3.", "film's_making": "The film is modelled by 8 cubic, periodic and stoichiometric cells of 162 atoms, with no surface and no hydrogen of their own. A learned potential cooled each from a melt, at 30 K/ps from 1,900 to 700 K, at no pressure. Most compositions were cooled more slowly, but those like this one then tend to crystallise. r²SCAN relaxed the cells to zero pressure, though a cube keeps a shear stress of about 1 GPa, and aged them: it put a vacancy (neutral, and +2) or a proton at each O, or a hydride beside each metal atom, relaxed, undid that and relaxed again, and kept any form that was over 0.04 eV lower with no O–O or metal–metal bond. A wider search can still find lower ones. A sputtered or ALD film isn't made so, and its structure may differ.", "known_errors": "Against PySCF's r²SCAN with all electrons in 11 small molecules, the gradients at In, Ga and Zn were on average 10 to 12% too small with the usual potentials, and 2 to 4% with semicore ones, which free the next s and p shells. With either they were about 4% too small at O, and 3% too large at H. In four cells of amorphous InGaZnO₄, semicore potentials raised In's by 10%, Ga's by 9% and Zn's by 4%. No value here is corrected for that. In five defects' cells with the usual potentials, a cutoff of 600 eV or four k-points moved an element's in r²SCAN by under 1% on average. No larger cell was tried, and no second code has repeated a film.", "lab_check": "Against seven measured couplings of Zn, Ga and O in crystalline oxides and hydroxides, r²SCAN's median miss was 20%, which misses our bar of 15%, LAK's 20% and HSE06's 18%. r²SCAN's were 20 to 26% too small at three Ga, 43% at the one Zn, and up to 17% too large at three O. With semicore potentials, which we tried afterwards, its median miss was 18%. We found none at In or H, or in a film.", "series": "Quadrupole couplings: pairs of H in oxygen vacancies in amorphous In–Ga–Zn oxide (In:Ga:Zn = 1:1:2)", "cell": {"name": "cell 4, site 136", "atoms_with_no_defect": "In18 Ga18 Zn36 O90", "side_Å": 12.73, "film's_density_g/cm³": 5.67}, "charge": "0", "hydrogen_is": "two H on metals", "metals_about_the_vacant_site_in_the_perfect_film": "InGaZn2", "atoms_within_4_Å_of_the_defect_or_described_below,_by_their_numbers_in_this_cell,_xyz_in_Å": "the vacant site: -0.03 0.10 0.69; H 161: 0.00 0.00 0.00; H 162: 0.68 0.48 -2.68; Ga 23: 0.30 -0.68 -3.68; In 9: -0.57 1.67 -0.33; Zn 46: 1.38 -0.73 -1.11; O 105: 0.58 2.62 -1.70; Zn 59: -1.21 -1.72 1.62; O 118: 0.37 -1.39 2.53; O 80: 0.84 -2.09 -2.41; Ga 35: 0.80 0.20 3.25; O 113: 2.72 0.61 -0.90; O 112: 1.00 1.57 -5.23; O 88: -1.39 -0.53 -4.33; O 144: 2.29 -1.82 0.35; Ga 24: 2.37 2.40 -1.22; O 132: 1.59 -1.23 -4.93; O 75: -2.52 1.40 -0.94; O 137: -2.87 -0.93 0.94; O 160: -0.57 3.21 1.04; O 101: 2.45 0.69 2.63; O 106: -0.45 1.50 3.58; Zn 64: -1.99 1.33 -4.50; O 100: -1.16 -3.14 0.16; Zn 43: 1.99 3.09 -4.36; Zn 48: 1.47 -2.80 1.76; Ga 28: -3.50 0.71 0.50; Zn 62: -0.16 4.01 -2.80; In 2: 3.61 -0.22 0.97; O 86: 3.20 3.15 -2.67; In 16: 2.73 0.40 -5.81; Zn 45: 0.18 -3.59 -1.31; Zn 42: 2.12 -2.91 -3.84; O 92: -1.55 3.26 -4.27", "about_this_form": ["The film doesn't go back once this defect is undone, so its changes include a lasting rearrangement."], "nuclei": [{"nucleus": "²H of atom 161", "is": "an H on metal", "neighbours_(and_how_many_O_each_metal_has)": "In at 1.79 Å (3 O), Zn at 1.91 Å (3 O); nearest O at 2.91 and 2.93 Å", "C_Q_MHz": {"r²SCAN": 0.051, "LAK": 0.053, "HSE06": 0.052}, "η": {"r²SCAN": 0.4, "LAK": 0.41, "HSE06": 0.42}}, {"nucleus": "²H of atom 162", "is": "an H on metal", "neighbours_(and_how_many_O_each_metal_has)": "Ga at 1.57 Å (3 O), Zn at 2.10 Å (3 O); nearest O at 2.36 and 2.58 Å", "C_Q_MHz": {"r²SCAN": 0.067, "LAK": 0.07, "HSE06": 0.067}, "η": {"r²SCAN": 0.15, "LAK": 0.15, "HSE06": 0.16}}, {"nucleus": "¹⁷O of atom 118", "is": "the most changed O within 4 Å", "neighbours_(and_how_many_O_each_metal_has)": "Ga at 1.79 Å (4 O), Zn at 1.86 Å (4 O), Zn at 1.95 Å (3 O)", "from_the_defect_Å": 2.41, "in_the_perfect_film": "Ga at 1.91 Å (4 O), Zn at 2.04 Å (3 O), Zn at 2.05 Å (5 O), In at 2.15 Å (4 O)", "moved_from_there_Å": 0.37, "in_the_perfect_film_in_r²SCAN": {"C_Q_MHz": 2.45, "η": 0.76}, "C_Q_MHz": {"r²SCAN": 5.32, "LAK": 5.01, "HSE06": 5.46}, "η": {"r²SCAN": 0.47, "LAK": 0.43, "HSE06": 0.5}}, {"nucleus": "¹¹⁵In of atom 9", "is": "the nearest metal to an H on metal", "neighbours": "O at 2.02, 2.06 and 2.06 Å; H at 1.79 Å; nearest metal Ga at 3.16 Å", "from_the_defect_Å": 1.79, "in_the_perfect_film": "O at 2.03, 2.03, 2.04 and 2.09 Å; nearest metal Zn at 3.16 Å", "moved_from_there_Å": 0.19, "in_the_perfect_film_in_r²SCAN": {"C_Q_MHz": 123, "η": 0.45}, "C_Q_MHz": {"r²SCAN": -193, "LAK": -188, "HSE06": -202}, "η": {"r²SCAN": 0.77, "LAK": 0.76, "HSE06": 0.78}}, {"nucleus": "⁷¹Ga of atom 23", "is": "the nearest metal to an H on metal", "neighbours": "O at 1.81, 1.88 and 1.96 Å; H at 1.57 Å; nearest metal Zn at 2.79 Å", "from_the_defect_Å": 1.57, "in_the_perfect_film": "O at 1.82, 1.82, 1.83 and 1.90 Å; nearest metal In at 2.90 Å", "moved_from_there_Å": 0.81, "in_the_perfect_film_in_r²SCAN": {"C_Q_MHz": 20.7, "η": 0.52}, "C_Q_MHz": {"r²SCAN": 28.3, "LAK": 28.3, "HSE06": 29.1}, "η": {"r²SCAN": 0.45, "LAK": 0.45, "HSE06": 0.45}}], "other_atoms_within_4_Å": {"columns": "the atom (and its neighbours), its distance from the defect in Å, C_Q in MHz in the perfect film in r²SCAN, the same here in r²SCAN, LAK and HSE06, and η here in r²SCAN", "rows": ["Zn 46 (3 O and 2 H, was 4 O) 1.91 -26.8 -28.3 -28.5 -29.5 0.86", "O 105 (InGaZn) 2.36 4.23 5.35 5.07 5.52 0.12", "Zn 59 (4 O, was 5 O) 2.36 -9.7 -22.7 -22.9 -24.0 0.18", "O 80 (GaZn3, was GaZn2) 2.58 5.24 2.26 2.03 2.39 0.41", "Ga 35 (4 O) 2.70 19.0 22.1 22.2 23.2 0.55", "O 113 (InGaZn) 2.72 3.71 3.46 -3.17 3.67 0.95", "O 112 (In2Zn, was In2Zn2) 2.80 2.13 3.48 3.27 3.64 0.89", "O 88 (InGaZn) 2.83 5.44 5.01 4.58 5.25 0.07", "O 144 (In2Zn2) 2.94 1.84 1.16 1.16 1.18 0.96", "Ga 24 (4 O) 2.95 13.5 12.1 12.2 12.6 0.92", "O 132 (In2GaZn, was InGaZn) 2.96 5.03 1.59 1.50 1.65 0.80", "O 75 (InGa2) 3.03 5.55 5.73 5.26 5.99 0.52", "O 137 (In2GaZn) 3.03 -3.66 -3.84 -3.59 -3.98 0.43", "O 160 (In2Zn2) 3.17 -2.49 -2.93 -2.74 -3.10 0.60", "O 101 (InGaZn2) 3.21 3.35 3.05 2.80 3.20 0.69", "O 106 (In2Ga) 3.24 -4.29 -3.83 -3.59 -3.97 0.86", "Zn 64 (4 O) 3.34 -24.5 -20.1 -20.5 -21.1 0.71", "O 100 (InZn3) 3.35 -3.26 -3.34 -3.18 -3.54 0.59", "Zn 43 (4 O) 3.38 32.1 33.4 34.1 33.8 0.62", "Zn 48 (3 O) 3.44 47.6 50.9 51.6 51.6 0.57", "Ga 28 (4 O) 3.53 26.9 26.1 26.1 26.9 0.28", "Zn 62 (4 O) 3.64 23.6 27.0 27.5 27.7 0.28", "In 2 (6 O) 3.66 197 230 228 242 0.50", "O 86 (GaZn3) 3.68 -2.47 -2.24 -2.11 -2.37 0.59", "In 16 (6 O) 3.74 170 206 203 213 0.36", "Zn 45 (4 O) 3.83 14.3 -13.3 -13.4 -13.8 0.55", "Zn 42 (4 O, was 3 O) 3.86 50.4 20.9 21.4 21.1 0.32", "O 92 (In2Zn2) 3.91 -3.02 -2.95 -2.91 -3.02 0.82"]}, "run_times": ["r²SCAN ground state, with core levels and field gradients, in VASP, 2 runs (162 to 163 atoms): 426 to 636 s each on 16 vCPUs (Intel Xeon).", "LAK ground state, with core levels and field gradients, in VASP (163 atoms): 725 s on 16 vCPUs (AMD EPYC).", "HSE06 ground state, with core levels and field gradients, in VASP (163 atoms): 2,986 s on 16 vCPUs (AMD EPYC)."]}